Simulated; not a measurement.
{"formula": "K2YF5", "space_group": "Pnma", "property": "lattice thermal conductivity", "of": {"temperature_K": 300}, "method": {"name": "the phonons' Boltzmann equation with three-phonon, four-phonon and isotope scattering, and wave-like tunnelling between branches, on forces from r²SCAN", "program": "The DFT code, phono3py 4.13 and FourPhonon 1.3, with our own scripts for the force constants", "known_error": "In our test of r²SCAN near 300 K on 7 crystals with such strongly damped phonons, it was typically a factor of 1.4 from the measured value, and mostly too low."}, "notes": ["The conductivity is a mean over directions, for the perfect lattice as it is at 0 K, whether or not that survives to this temperature.", "The force constants were fitted to the forces in 46 randomly displaced supercells, with Born charges found by perturbation theory with r²SCAN.", "The strongest bonds set the cubic forces' share, which says little of a loosely held atom.", "The carriers' medians are weighted by the heat that each mode carries, and that of the free path needn't be the product of the other two. These medians follow whichever modes still carry the heat, so more scattering can raise them.", "Branches are counted from the lowest at each wavevector.", "The phonons' mesh has 175 wavevectors, and a listed mode's share of the heat is that of all its equivalent wavevectors together. The modes nearest Γ also stand for the longer waves that the mesh misses, so their shares, and those of the lowest frequencies, depend on the mesh.", "Tunnelling between branches is in the conductivity, and is left out of the shares of the heat and of the medians.", "An element's sites are numbered in the order in which the structure lists them.", "Wavevectors q are in the reciprocal axes of the conventional cell.", "The remaining notes are on the crystal's structure and ground state.", "The gap of a halide in r²SCAN is typically 25 to 35% too narrow, by our tests."], "caution": "Some of these results are doubtful; see the notes after them.", "values": {"conductivity_W_per_m_K": 1.3, "conductivity_by_axis_W_per_m_K": {"a": 1.2, "b": 1.6, "c": 1.1}, "isotopically_pure_conductivity_W_per_m_K": 1.3, "conductivity_in_100_nm_grains_W_per_m_K": 1.2, "conductivity_by_axis_within_one_100_nm_grain_W_per_m_K": {"a": 1.0, "b": 1.5, "c": 1.0}, "frequency_below_which_heat_is_carried_in_100_nm_grains_cm-1": {"50%": 53, "90%": 232}, "percent_of_heat_by_the_lowest_three_branches_in_100_nm_grains": 61, "lattice_thermal_diffusivity_mm2_per_s": 0.56, "isochoric_heat_capacity_MJ_per_m3_K": 2.34, "heat_carriers": {"median_free_path_nm": 9.5, "median_speed_km_per_s": 2.2, "median_lifetime_ps": 3.6, "percent_of_heat_capacity_that_carries_half_the_heat": 0.67}, "frequency_below_which_heat_is_carried_cm-1": {"50%": 48, "90%": 191}, "percent_of_heat_by_frequency_cm-1": {"0 to 50": 53, "50 to 100": 28, "100 to 150": 6, "150 to 200": 3, "200 to 250": 1, "250 to 300": 2, "300 to 350": 1, "350 to 400": 3, "over 400": 2}, "percent_of_heat_by_branch": {"1": 26, "2": 20, "3": 21, "4": 5, "5": 3, "6": 1, "7 to 96": 24}, "modes_that_carry_the_most_heat": [{"branch": 3, "at": "q = (0, 1/5, 0)", "equivalent_wavevectors": 2, "frequency_cm-1": 48, "speed_km_per_s": 4.9, "lifetime_ps": 7.9, "percent_of_heat": 4.6}, {"branch": 3, "at": "q = (1/5, 0, 0)", "equivalent_wavevectors": 2, "frequency_cm-1": 26, "speed_km_per_s": 4.0, "lifetime_ps": 16, "percent_of_heat": 3.7}, {"branch": 1, "at": "q = (1/5, 0, 0)", "equivalent_wavevectors": 2, "frequency_cm-1": 14, "speed_km_per_s": 2.2, "lifetime_ps": 47, "percent_of_heat": 3.4}, {"branch": 1, "at": "q = (0, 0, 1/7)", "equivalent_wavevectors": 2, "frequency_cm-1": 16, "speed_km_per_s": 2.2, "lifetime_ps": 39, "percent_of_heat": 3.3}, {"branch": 3, "at": "q = (1/5, 0, 1/7)", "equivalent_wavevectors": 4, "frequency_cm-1": 38, "speed_km_per_s": 3.8, "lifetime_ps": 6.0, "percent_of_heat": 2.5}, {"branch": 1, "at": "q = (1/5, 1/5, 1/7)", "equivalent_wavevectors": 8, "frequency_cm-1": 32, "speed_km_per_s": 2.3, "lifetime_ps": 7.5, "percent_of_heat": 2.5}, {"branch": 2, "at": "q = (1/5, 1/5, 0)", "equivalent_wavevectors": 4, "frequency_cm-1": 29, "speed_km_per_s": 2.4, "lifetime_ps": 11, "percent_of_heat": 2.2}, {"branch": 3, "at": "q = (0, 0, 1/7)", "equivalent_wavevectors": 2, "frequency_cm-1": 30, "speed_km_per_s": 4.1, "lifetime_ps": 7.5, "percent_of_heat": 2.2}], "heat_capacity_weighted_anharmonic_linewidth_percent_of_frequency": 5.0, "cubic_forces_at_classical_thermal_displacements_percent_of_harmonic": 22, "four_phonon_percent_of_heat_carrying_phonons_scattering": 13, "tunnelling_percent_of_conductivity": 32}, "structure": {"cell": {"a": 10.723, "b": 7.244, "c": 6.563}, "sites": [["K", "8d", 0.1709, 0.0035, 0.0359], ["Y", "4c", 0.003, 0.25, 0.5652], ["F", "4c", 0.0122, 0.25, 0.8978], ["F", "4c", 0.1683, 0.25, 0.3705], ["F", "4c", 0.3063, 0.25, 0.8383], ["F", "8d", 0.0761, 0.5351, 0.649]], "relaxed_in": "r²SCAN", "starting_structure": "a measured one from the Crystallography Open Database"}, "ground_state": {"method": "r²SCAN", "program": "dft", "energy_above_hull_meV_per_atom": 0, "magnetic_order": "none"}, "notes_on_the_results": {"notes": ["The conductivity would be 11% higher without four-phonon scattering, and unchanged in the relaxation-time approximation.", "Our own correction for the longest sound waves, which phono3py's mesh samples poorly, gives 11% of the conductivity.", "The grains' walls are taken to scatter every phonon. The conductivity in grains includes 0.42 W/(m K) of tunnelling, which was calculated again with the walls' scattering added to the modes' widths. The values by axis within one grain include tunnelling.", "Tunnelling isn't calculated again for the mean values without four-phonon scattering and with one isotope of each element, but is held at 0.42 W/(m K).", "By the fitted force constants, the lowest optical mode at Γ is 64 cm⁻¹, moving the atoms mostly along c, with 49% of its kinetic energy on Y, 41% on F (21% on F4 and 11% on F1) and 10% on K; and the lowest mode of the waves that double the cell, at q = (1/2, 0, 0), is 35 cm⁻¹, moving the atoms mostly along c, with 36% of its kinetic energy on F (16% on F4), 34% on Y and 30% on K. Under 40 cm⁻¹ the fit can be off by tens of cm⁻¹, and can hide a weak instability. A mode can be low because its atoms are heavy, so these shares needn't show which atom is held most loosely.", "At 300 K its phonons are strongly damped. Heat then also shifts their frequencies, which is left out, and can change the value by a third or more.", "A separate calculation of its harmonic spectrum, by frozen waves, found no imaginary mode at its own wavevectors."]}, "run_times": {"this_property": ["Drawing of randomly displaced supercells: 2 s on 4 vCPUs (Intel Xeon).", "r²SCAN single point, 50 runs: from 9 s (96 atoms, 2 k-points) to 46 s (160 atoms, 6 k-points) on 16 vCPUs, summing to 15 min.", "r²SCAN DFPT permittivity and Born charges with their ground state (32 atoms, 24 k-points, further k-points of its own for the field's response): 18 s on 16 vCPUs (AMD EPYC).", "phono3py and FourPhonon, phonon Boltzmann transport with three-phonon scattering and randomly sampled four-phonon processes, after a fit of force constants to given forces (32 atoms, 175 three-phonon q-points): 10 min on 16 vCPUs (AMD EPYC).", "Together these used 6.8 vCPU-hours."]}}